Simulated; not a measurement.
{"formula": "Sb2Te3", "space_group": "R-3m", "property": "relaxed structure and ground state", "method": {"name": "r²SCAN", "program": "dft", "spin_orbit_shift_from": {"band gap": "r²SCAN+SOC", "formation energy": "r²SCAN+SOC"}, "in_general": "The crystal is relaxed with density functional theory in a plane-wave PAW code, using r²SCAN, a meta-GGA functional, with spin. DFT starts from a learned potential's guess (PET-MAD or PET-OMat) where that lies near the starting structure, and from the starting structure too where the guess goes far. A few collinear magnetic orders are tried wherever a moment survives, and the relaxation keeps the starting symmetry unless such an order lowers it. All this is at 0 K, for perfectly ordered crystals, without zero-point energy, spin–orbit coupling, a Hubbard U or long-range dispersion forces."}, "structure": {"cell": {"a": 4.305, "c": 31.958}, "sites": [["Sb", "6c", 0, 0, 0.3956], ["Te", "3a", 0, 0, 0], ["Te", "6c", 0, 0, 0.2182]], "relaxed_in": "r²SCAN", "starting_structure": "a measured one from the Crystallography Open Database", "before_relaxation": {"space_group": "R-3m", "cell": {"a": 4.264, "c": 30.458}, "sites": [["Sb", "6c", 0, 0, 0.3988], ["Te", "3a", 0, 0, 0], ["Te", "6c", 0, 0, 0.2128]]}}, "values": {"volume_Å3_per_atom": 34.2, "density_g_per_cm3": 6.08, "formation_energy_eV_per_atom": -0.132, "cohesive_energy_eV_per_atom": 2.51, "band_gap_eV": 0.5, "least_direct_gap_eV": 0.5, "formation_energy_with_spin_orbit_eV_per_atom": -0.123, "band_gap_with_spin_orbit_eV": 0.12, "magnetic_order": "none"}, "measured": ["Measured at 302 K: a = 4.264 Å and c = 30.458 Å (Anderson and Krause, Acta Crystallographica B, 1974; COD 9007590). The relaxed volume is 7.0% larger. In the measured cell, the relaxed fractional coordinates put every atom within 0.17 Å of its measured place."], "notes_on_the_results": {"notes": ["Relaxed Sb₂Te₃: space group R-3m, 5 atoms in the primitive cell, 34.20 Å³ per atom, 6.08 g/cm³", "Neighbours: Sb has 6 Te (3 at 3.01 and 3 at 3.18 Å) [SbTe₆ octahedron, angles 85 to 92°]. Te1 has 6 Sb at 3.18 Å. Te2 has 3 Sb at 3.01 Å.", "The strongest bonds, judged by their lengths, form layers, and the shortest contact between those is Te–Te at 4.13 Å.", "DFT ends in this structure both from the starting structure and from a learned potential's guess.", "Formation energy: −0.132 eV per atom, from rhombohedral Sb (space group R-3m) and trigonal Te (space group P3_121).", "Magnetism: no moments survive from a start with parallel spins.", "Band gap (r²SCAN): 0.50 eV, direct, at Γ.", "Band gap in r²SCAN, with spin–orbit coupling: 0.12 eV, against 0.50 eV without it. With it the gap is direct, or nearly so. The gaps alone don't show whether the coupling has inverted the bands.", "In r²SCAN the coupling raises the formation energy by 0.009 eV per atom, to −0.123."]}, "run_times": {"this_calculation": ["r²SCAN single point, 3 runs (5 atoms): from 5 s (100 k-points) to 26 s (64 k-points, spin-polarised) on 4 vCPUs (Intel Xeon), summing to 50 s.", "r²SCAN relaxation, 5 runs (5 atoms): from 13 s (64 k-points, 6 steps) to 2.4 min (338 k-points, 8 steps) on 4 vCPUs (Intel Xeon), summing to 6.0 min.", "r²SCAN single point with band energies, 3 runs (5 atoms, 147 k-points): from 11 s (bands at 11 k-points) to 23 s (bands at 88 k-points) on 4 vCPUs (Intel Xeon), summing to 46 s.", "r²SCAN+SOC single point with band energies (5 atoms, 100 k-points, bands at 10 k-points): 27 s on 4 vCPUs (Intel Xeon).", "r²SCAN+SOC single point with band energies (5 atoms, 100 k-points, with a search for the band edges over many further k-points): 44 s on 16 vCPUs (Intel Xeon).", "Together these used 44 vCPU-minutes."]}}